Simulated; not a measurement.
{"formula": "Cs2CoTiS4", "space_group": "Fddd", "property": "magnetic ground state among collinear orders", "method": {"name": "r²SCAN+rVV10", "program": "dft", "known_error": "On insulators without a U in our tests, it told rightly whether a magnet has a net moment or is an antiferromagnet in 124 of 135, missed measured ordered moments by 0.4 μB on average, and gave an order to 9 of 22 that really have none. Its competing phases and elements may have used any of our builds. Put on one zero, their energies agreed within 0.13 meV per atom in nine of ten, but about one magnetic run in fifty ended in another state."}, "notes": ["The moments are spins alone, and a site's is that within a sphere whose radius is about 0.4 of its atom's shortest bond.", "Without a U, the gap in r²SCAN+rVV10 of a compound with moments on an open d shell can be several times too narrow."], "caution": "Some of these results are doubtful; see the notes after them.", "structure": {"origin_choice": 2, "cell": {"a": 5.645, "b": 13.716, "c": 24.701}, "sites": [["Cs", "16g", 0.125, 0.125, 0.4492], ["Co", "8a", 0.125, 0.125, 0.125], ["Ti", "8b", 0.125, 0.125, 0.625], ["S", "32h", 0.1273, 0.2828, 0.3245]], "relaxed_in": "r²SCAN+rVV10", "starting_structure": "a calculated one from the Alexandria database"}, "values": {"magnetic_order": "antiferromagnetic", "kind_of_order_is_decided_in_this_method": true, "net_moment_μB_per_formula_unit": 0.0, "site_moments_μB": {"Co": [2.32, -2.32], "S": [0.08, -0.08]}, "list_of_orders": [{"order": "the ground state's order (spins opposed in all of the Co–Co pairs at 5.64 Å, 1/4 at 7.20 Å and half at 7.42 Å)", "energy_meV_per_magnetic_atom": -1.1}, {"order": "spins opposed in none of the Co–Co pairs at 5.64 Å, half at 7.20 Å and all at 7.42 Å", "energy_meV_per_magnetic_atom": -1.1}, {"order": "spins opposed in all of the Co–Co pairs at 5.64 Å, 3/4 at 7.20 Å and half at 7.42 Å", "energy_meV_per_magnetic_atom": -1.0}, {"order": "spins opposed in none of the Co–Co pairs at 5.64 Å, all at 7.20 Å and none at 7.42 Å", "energy_meV_per_magnetic_atom": -0.5}, {"order": "parallel spins", "energy_meV_per_magnetic_atom": 0}]}, "ground_state": {"method": "r²SCAN+rVV10", "program": "dft", "energy_above_hull_meV_per_atom": 0}, "notes_on_the_results": {"notes": ["By their coarse meshes of k-points, the list's energies can be several meV off.", "Spins are opposed in all of the Co–Co pairs at 5.64 Å and in 1/4 at 7.20 Å. The spins form (111) layers 1.3 to 3.8 Å apart, two up and two down.", "This is the lowest state found from seven collinear starts. The list's distances and energies, per Co, are from rougher runs with fewer k-points, on the structure relaxed from parallel spins. With the full k-points, and relaxed only where that promised a gain, this state lies 1.1 meV per Co below parallel spins. Relaxing this order promised next to no gain, so its structure is the one to which the parallel start relaxed. The list leaves out further states, from −0.3 up."]}}